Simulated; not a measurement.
{"formula": "Ba2SnTe5", "space_group": "Pnma", "property": "band gap", "method": {"name": "HSE06, without phonons or spin–orbit coupling, but for the values that name the coupling", "program": "dft"}, "notes": ["The change that spin–orbit coupling makes to the gap is from HSE06 made self-consistent with it."], "caution": "Some of these results are doubtful; see the notes after them.", "structure": {"cell": {"a": 6.897, "b": 24.376, "c": 6.963}, "sites": [["Ba", "8d", 0.0061, 0.0996, 0.011], ["Sn", "4c", 0.3963, 0.25, 0.0873], ["Te", "4c", 0.4902, 0.25, 0.4821], ["Te", "8d", 0.0086, 0.1459, 0.5174], ["Te", "8d", 0.1442, 0.0031, 0.643]], "relaxed_in": "r²SCAN+rVV10", "starting_structure": "a calculated one from the Materials Project"}, "values": {"band_gap_eV": 0.2, "gap_type": "direct", "valence_top_at": "Γ", "conduction_bottom_at": "Γ", "least_direct_gap_eV": 0.2, "band_gap_with_spin_orbit_eV": 0.19, "least_direct_gap_with_spin_orbit_eV": 0.19}, "ground_state": {"method": "r²SCAN+rVV10", "program": "dft", "energy_above_hull_meV_per_atom": 5, "band_gap_eV": 0.0, "band_gap_with_spin_orbit_eV": 0.0, "magnetic_order": "none"}, "notes_on_the_results": {"notes": ["In so narrow a gap the coupling may have inverted the bands, which this calculation doesn't check.", "The remaining notes are on the crystal's structure and ground state.", "The crystal lies 5 meV per atom above another structure of this formula, in space group P2_1/c.", "The ground state's bands, in r²SCAN+rVV10, touch or overlap only slightly, and that functional can close a real gap."], "on_the_method": {"known_error": "In our tests on 27 semiconductors to which it gave under 1 eV, HSE06 missed the measured gap by 0.2 eV on average."}}, "run_times": {"this_property": ["HSE06 single point with band energies, 3 runs (32 atoms, 9 k-points): from 88 s (bands at 9 k-points) to 2.3 min (bands at 7 k-points) on 32 vCPUs (AMD EPYC), summing to 6.0 min.", "HSE06+SOC single point with band energies, 3 runs (32 atoms, 9 k-points): from 28 min (bands at 2 k-points) to 2.0 h (bands at 7 k-points) on 8 vCPUs (Intel Xeon), summing to 4.1 h.", "Together these used 36 vCPU-hours."]}}